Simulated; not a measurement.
{"formula": "Ba4PtTi3O12", "space_group": "P3m1", "property": "electric field gradients and quadrupole couplings", "method": {"name": "r²SCAN", "program": "dft", "known_error": "In our tests on 74 crystals, 83 quadrupole couplings of various elements lay typically 10% from the measured ones, and within 25% four times in five, though small ones can be far off."}, "notes": ["The gradients are for atoms at rest. Vzz is the tensor's principal value of largest size. A coupling is the size of eQVzz/h, for the isotope's tabulated quadrupole moment Q (Stone, IAEA, INDC(NDS)-0833, 2021). A site's number counts its element's sites in the structure's order.", "Spin–orbit coupling is left out, which can move the gradients at and beside Pt. In our tests it moved some heavy elements' by next to nothing, and Bi's in Bi₂Se₃ by over half.", "The remaining notes are on the crystal's structure and ground state.", "In our tests on compounds of Rh, Ir, Pd, Pt or Au with oxygen or a halogen, the gap in r²SCAN was typically 30 to 50% narrower than HSE06's, which may itself be too wide.", "With spin–orbit coupling a gap in r²SCAN is usually too narrow, so it needn't be nearer the real one than the gap without."], "caution": "Some of these results are doubtful; see the notes after them.", "values": {"sites": {"Ba1": {"Vzz_1e21_V_per_m2": 2.54, "asymmetry": 0.0, "isotope": "137Ba", "quadrupole_coupling_size_MHz": 14.5, "highest_NQR_line_MHz": 7.23}, "Ba2": {"Vzz_1e21_V_per_m2": 1.41, "asymmetry": 0.0, "isotope": "137Ba", "quadrupole_coupling_size_MHz": 8.03, "highest_NQR_line_MHz": 4.02}, "Ba3": {"Vzz_1e21_V_per_m2": 5.53, "asymmetry": 0.0, "isotope": "137Ba", "quadrupole_coupling_size_MHz": 31.6, "highest_NQR_line_MHz": 15.8}, "Ba4": {"Vzz_1e21_V_per_m2": 1.88, "asymmetry": 0.0, "isotope": "137Ba", "quadrupole_coupling_size_MHz": 10.7, "highest_NQR_line_MHz": 5.36}, "Ba5": {"Vzz_1e21_V_per_m2": 3.7, "asymmetry": 0.0, "isotope": "137Ba", "quadrupole_coupling_size_MHz": 21.1, "highest_NQR_line_MHz": 10.5}, "Ba6": {"Vzz_1e21_V_per_m2": 2.87, "asymmetry": 0.0, "isotope": "137Ba", "quadrupole_coupling_size_MHz": 16.4, "highest_NQR_line_MHz": 8.18}, "Ba7": {"Vzz_1e21_V_per_m2": 3.39, "asymmetry": 0.0, "isotope": "137Ba", "quadrupole_coupling_size_MHz": 19.3, "highest_NQR_line_MHz": 9.67}, "Ba8": {"Vzz_1e21_V_per_m2": 2.12, "asymmetry": 0.0, "isotope": "137Ba", "quadrupole_coupling_size_MHz": 12.1, "highest_NQR_line_MHz": 6.06}, "Ba9": {"Vzz_1e21_V_per_m2": 1.63, "asymmetry": 0.0, "isotope": "137Ba", "quadrupole_coupling_size_MHz": 9.33, "highest_NQR_line_MHz": 4.66}, "Ba10": {"Vzz_1e21_V_per_m2": 2.63, "asymmetry": 0.0, "isotope": "137Ba", "quadrupole_coupling_size_MHz": 15.0, "highest_NQR_line_MHz": 7.49}, "Ba11": {"Vzz_1e21_V_per_m2": 1.09, "asymmetry": 0.0, "isotope": "137Ba", "quadrupole_coupling_size_MHz": 6.23, "highest_NQR_line_MHz": 3.12}, "Ba12": {"Vzz_1e21_V_per_m2": 2.59, "asymmetry": 0.0, "isotope": "137Ba", "quadrupole_coupling_size_MHz": 14.8, "highest_NQR_line_MHz": 7.39}, "Pt1": {"Vzz_1e21_V_per_m2": null}, "Pt2": {"Vzz_1e21_V_per_m2": null}, "Pt3": {"Vzz_1e21_V_per_m2": null}, "Ti1": {"Vzz_1e21_V_per_m2": 0.51, "asymmetry": 0.0, "Vzz_axis": "along c", "isotope": "49Ti", "quadrupole_coupling_size_MHz": 3.04, "highest_NQR_line_MHz": 0.651}, "Ti2": {"Vzz_1e21_V_per_m2": 0.49, "asymmetry": 0.0, "Vzz_axis": "along c", "isotope": "49Ti", "quadrupole_coupling_size_MHz": 2.92, "highest_NQR_line_MHz": 0.626}, "Ti3": {"Vzz_1e21_V_per_m2": -0.116, "asymmetry": 0.0, "Vzz_axis": "along c", "isotope": "49Ti", "quadrupole_coupling_size_MHz": 0.691, "highest_NQR_line_MHz": 0.148}, "Ti4": {"Vzz_1e21_V_per_m2": -1.42, "asymmetry": 0.0, "Vzz_axis": "along c", "isotope": "49Ti", "quadrupole_coupling_size_MHz": 8.5, "highest_NQR_line_MHz": 1.82}, "Ti5": {"Vzz_1e21_V_per_m2": -0.74, "asymmetry": 0.0, "Vzz_axis": "along c", "isotope": "49Ti", "quadrupole_coupling_size_MHz": 4.44, "highest_NQR_line_MHz": 0.951}, "Ti6": {"Vzz_1e21_V_per_m2": 1.06, "asymmetry": 0.0, "Vzz_axis": "along c", "isotope": "49Ti", "quadrupole_coupling_size_MHz": 6.33, "highest_NQR_line_MHz": 1.36}, "Ti7": {"Vzz_1e21_V_per_m2": 0.89, "asymmetry": 0.0, "Vzz_axis": "along c", "isotope": "49Ti", "quadrupole_coupling_size_MHz": 5.34, "highest_NQR_line_MHz": 1.14}, "Ti8": {"Vzz_1e21_V_per_m2": 1.26, "asymmetry": 0.0, "Vzz_axis": "along c", "isotope": "49Ti", "quadrupole_coupling_size_MHz": 7.53, "highest_NQR_line_MHz": 1.61}, "Ti9": {"Vzz_1e21_V_per_m2": 0.98, "asymmetry": 0.0, "Vzz_axis": "along c", "isotope": "49Ti", "quadrupole_coupling_size_MHz": 5.88, "highest_NQR_line_MHz": 1.26}, "O1": {"Vzz_1e21_V_per_m2": 13.2, "asymmetry": 0.29, "isotope": "17O", "quadrupole_coupling_size_MHz": 8.18, "highest_NQR_line_MHz": 2.42}, "O2": {"Vzz_1e21_V_per_m2": 12.8, "asymmetry": 0.29, "isotope": "17O", "quadrupole_coupling_size_MHz": 7.94, "highest_NQR_line_MHz": 2.34}, "O3": {"Vzz_1e21_V_per_m2": 11.2, "asymmetry": 0.27, "isotope": "17O", "quadrupole_coupling_size_MHz": 6.95, "highest_NQR_line_MHz": 2.06}, "O4": {"Vzz_1e21_V_per_m2": -2.33, "asymmetry": 0.27, "isotope": "17O", "quadrupole_coupling_size_MHz": 1.44, "highest_NQR_line_MHz": 0.426}, "O5": {"Vzz_1e21_V_per_m2": 2.08, "asymmetry": 0.02, "isotope": "17O", "quadrupole_coupling_size_MHz": 1.29, "highest_NQR_line_MHz": 0.387}, "O6": {"Vzz_1e21_V_per_m2": 1.68, "asymmetry": 0.22, "isotope": "17O", "quadrupole_coupling_size_MHz": 1.04, "highest_NQR_line_MHz": 0.308}, "O7": {"Vzz_1e21_V_per_m2": 1.67, "asymmetry": 0.05, "isotope": "17O", "quadrupole_coupling_size_MHz": 1.04, "highest_NQR_line_MHz": 0.311}, "O8": {"Vzz_1e21_V_per_m2": 12.9, "asymmetry": 0.03, "isotope": "17O", "quadrupole_coupling_size_MHz": 7.98, "highest_NQR_line_MHz": 2.39}, "O9": {"Vzz_1e21_V_per_m2": 10.7, "asymmetry": 0.03, "isotope": "17O", "quadrupole_coupling_size_MHz": 6.63, "highest_NQR_line_MHz": 1.99}, "O10": {"Vzz_1e21_V_per_m2": 10.5, "asymmetry": 0.03, "isotope": "17O", "quadrupole_coupling_size_MHz": 6.5, "highest_NQR_line_MHz": 1.95}, "O11": {"Vzz_1e21_V_per_m2": 1.72, "asymmetry": 0.32, "isotope": "17O", "quadrupole_coupling_size_MHz": 1.06, "highest_NQR_line_MHz": 0.313}, "O12": {"Vzz_1e21_V_per_m2": 1.77, "asymmetry": 0.25, "isotope": "17O", "quadrupole_coupling_size_MHz": 1.09, "highest_NQR_line_MHz": 0.324}}}, "structure": {"cell": {"a": 5.726, "c": 28.18}, "sites": [["Ba", "1a", 0, 0, 0], ["Ba", "1a", 0, 0, 0.1527], ["Ba", "1a", 0, 0, 0.4952], ["Ba", "1a", 0, 0, 0.6538], ["Ba", "1b", "1/3", "2/3", 0.2489], ["Ba", "1b", "1/3", "2/3", 0.4066], ["Ba", "1b", "1/3", "2/3", 0.7508], ["Ba", "1b", "1/3", "2/3", 0.9059], ["Ba", "1c", "2/3", "1/3", 0.0767], ["Ba", "1c", "2/3", "1/3", 0.3275], ["Ba", "1c", "2/3", "1/3", 0.5731], ["Ba", "1c", "2/3", "1/3", 0.8288], ["Pt", "1a", 0, 0, 0.3718], ["Pt", "1a", 0, 0, 0.8737], ["Pt", "1b", "1/3", "2/3", 0.533], ["Ti", "1a", 0, 0, 0.2754], ["Ti", "1a", 0, 0, 0.777], ["Ti", "1b", "1/3", "2/3", 0.0282], ["Ti", "1b", "1/3", "2/3", 0.1235], ["Ti", "1b", "1/3", "2/3", 0.6265], ["Ti", "1c", "2/3", "1/3", 0.1997], ["Ti", "1c", "2/3", "1/3", 0.4506], ["Ti", "1c", "2/3", "1/3", 0.7011], ["Ti", "1c", "2/3", "1/3", 0.9517], ["O", "3d", 0.1517, 0.8483, 0.3255], ["O", "3d", 0.1516, 0.8484, 0.8271], ["O", "3d", 0.1808, 0.8192, 0.5806], ["O", "3d", 0.1844, 0.8156, 0.0781], ["O", "3d", 0.5007, 0.4993, 0.9941], ["O", "3d", 0.5011, 0.4989, 0.6641], ["O", "3d", 0.5021, 0.4979, 0.1621], ["O", "3d", 0.5028, 0.4972, 0.4928], ["O", "3d", 0.8291, 0.1709, 0.4129], ["O", "3d", 0.8296, 0.1704, 0.9145], ["O", "3d", 0.8331, 0.1669, 0.2417], ["O", "3d", 0.833, 0.167, 0.7433]], "relaxed_in": "r²SCAN", "starting_structure": "a calculated one from the Materials Project"}, "ground_state": {"method": "r²SCAN", "program": "dft", "energy_above_hull_meV_per_atom": 3, "magnetic_order": "none"}, "notes_on_the_results": {"notes": ["In 10²¹ V/m², Vzz comes out as −0.91 (asymmetry 0.00) at Pt1, −0.46 (asymmetry 0.00) at Pt2 and +0.56 (asymmetry 0.00) at Pt3. That isn't given as a value, since it's what is left of large parts that cancel, on which our codes have disagreed.", "The remaining notes are on the crystal's structure and ground state.", "The ground state's band edges weren't searched for again with spin–orbit coupling, so its gap with that may be too wide."]}, "run_times": {"this_property": ["r²SCAN single point with electric field gradients (60 atoms, 98 k-points): 97 s on 16 vCPUs (Intel Xeon)."]}}